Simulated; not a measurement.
{"formula": "SiP2O7", "space_group": "Pa-3", "property": "the optical frequencies, with the atoms that move in each", "method": {"name": "lattice dynamics at Γ, starting from the crystal as relaxed in LDA", "program": "our DFT code", "run_in": "LDA", "as_run": ["Our DFT code calculated the vibrations at Γ by perturbation theory in LDA, for the relaxed crystal."], "in_general": "The harmonic frequencies at the zone centre of the primitive cell are calculated in the ground state's own method and magnetic order, for a metal or an insulator. They leave out the longitudinal shift, anharmonicity and the rest of the zone, so they can't show that a crystal is stable. Against 15 or more crystals' measurements, r²SCAN's and HSE06's highest frequency was typically 2 or 3% off, more if soft. Our DFT code gives the force constants, or VASP the forces on displaced atoms, from which our own scripts take them. The scripts impose the crystal's symmetry and the acoustic sum rule, and find the modes.", "caveats": ["This is the small average cell, with straight P–O–P links. The real cubic crystal has a cell 27 times as large, in which most are bent."]}, "notes": ["Our DFT code calculated the vibrations at Γ by perturbation theory in LDA, for the relaxed crystal."], "values": {"lowest_optical_vibration_at_Γ_in_cm⁻¹": 96, "highest_vibration_at_Γ_without_the_longitudinal_shift_in_cm⁻¹": 1355}, "structure": {"cell": {"a": 7.624}, "sites": [["Si", "4a", 0, 0, 0], ["P", "8c", 0.3802, 0.3802, 0.3802], ["O", "4b", 0.5, 0.5, 0.5], ["O", "24d", 0.0611, 0.6934, 0.3965]], "relaxed_in": "LDA", "starting_structure": "a calculated one from the Materials Project"}, "notes_on_the_results": {"notes": ["Optical vibrations at Γ in cm⁻¹, each with the element that has the largest share of its kinetic energy: 96 (×2, 84% O), 99 (×3, 100% O), 107 (76% O), 111 (×3, 84% O), 138 (×3, 92% O), 179 (69% O), 203 (×3, 72% O), 226 (×3, 95% O), 234 (×2, 86% O), 245 (92% O), 246 (×2, 65% O), 263 (×3, 80% O), 263 (×3, 90% O), 321 (×3, 60% O), 366 (×3, 84% O), 372 (×3, 67% O), 373 (×3, 80% O), 379 (97% O), 394 (×2, 93% O), 398 (×2, 65% O), 399 (×3, 88% O), 422 (×3, 88% O), 425 (×2, 91% O), 429 (×3, 81% O), 432 (×3, 62% O), 433 (52% O), 438 (×3, 63% O), 538 (×2, 57% O), 556 (×3, 67% O), 570 (×3, 50% P), 612 (57% Si), 633 (×3, 54% Si), 661 (×3, 47% Si), 674 (×2, 46% Si), 690 (×3, 43% Si), 696 (80% P), 714 (×3, 73% P), 1052 (82% O), 1054 (×3, 80% O), 1145 (×2, 64% O), 1148 (×3, 63% O), 1189 (×3, 87% O), 1195 (×3, 94% O), 1200 (95% O), 1201 (×3, 67% O), 1205 (×2, 65% O), 1218 (×3, 67% O), 1250 (91% O), 1355 (×3, 70% O). In a polar crystal these are the transverse frequencies.", "Each element's frequency in cm⁻¹, if one of its atoms moved in every primitive cell, all in step, with the other atoms held, as a root mean square over sites and directions: Si 545, P 765 and O 678. The root mean square of all the frequencies at Γ, with the three acoustic ones as zero, is 684 cm⁻¹."]}, "run_times": {"this_calculation": ["Our DFT code, LDA DFPT Γ-point phonons with their ground state (40 atoms, 3×3×3 k-mesh): 65 s on 16 vCPUs (Intel Xeon)."]}}